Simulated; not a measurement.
{"material": "amorphous Al₅₃Ba₂₂Hf₁₃Sr₁₂ oxide", "nominal_atomic_percent": {"Al": 22.13, "Ba": 9.19, "Hf": 5.43, "O": 58.25, "Sr": 5.01}, "how_its_cells_were_made": "The learned potential PET-MAD-S 1.6 cooled 6 melts of about 99 atoms (starting temperature 3700 to 4200 K) at 82 to 92 K/ps, with its pressure corrected to DFT's, to 45% of their starting temperature, and then to 300 K in a few ps. VASP, in r²SCAN+rVV10 without spin, then relaxed each glass's atoms and volume at 0 K. Springs kept the hot anions from pairing. So fast a quench leaves more disorder than a real glass has, and the composition may really crystallise or unmix.", "cell": "Number 1 of 6. One cell's values scatter about the glass's.", "atoms_in_the_cell": {"Al": 22, "Ba": 9, "Hf": 5, "O": 57, "Sr": 5}, "structure": {"method": "A learned potential's quench, last relaxed in r²SCAN+rVV10 by our DFT code.", "cubic_cell_side_angstrom": 11.502, "positions_angstrom": {"Al": [[7.55, 2.2, 10.03], [0.72, 8.96, 1.88], [8.45, 5.91, 4.22], [10.74, 5.6, 5.85], [9.67, 10.09, 0.69], [1.04, 6.32, 0.34], [10.65, 4.63, 2.79], [10.54, 8.33, 4.34], [4.66, 2.45, 6.04], [11.11, 8.33, 7.32], [3.96, 5.32, 7.45], [5.81, 8.79, 2.65], [5.8, 6.91, 5.26], [3.56, 4.78, 4.72], [2.48, 1.01, 7.67], [2.77, 11.38, 4.93], [9.82, 7.05, 1.69], [7.39, 8.05, 0.05], [1.45, 3.97, 7.26], [8.63, 10.63, 3.56], [2.6, 9.46, 7.29], [3.09, 4.59, 1.75]], "Ba": [[8.08, 2.68, 4.23], [10.59, 0.24, 6.18], [4.17, 3.42, 10.19], [6.14, 10.75, 5.62], [1.15, 2.57, 4.13], [9.09, 5.66, 9.67], [7.12, 4.41, 1.07], [8.61, 10.79, 9.1], [10.83, 1.77, 0.43]], "Hf": [[3.35, 10.92, 1.44], [4.87, 11.13, 9.54], [4.46, 2.25, 2.5], [5.68, 8.11, 8.39], [0.93, 6.38, 8.96]], "O": [[1.4, 8.15, 7.55], [1.74, 7.63, 1.44], [4.29, 6.04, 5.8], [8.6, 6.81, 0.46], [8.9, 4.9, 2.85], [1.8, 10.93, 7.86], [6.11, 7.82, 1.21], [0.09, 5.42, 10.47], [6.76, 5.76, 4.41], [4.7, 3.98, 1.35], [10.64, 7.25, 8.61], [2.43, 5.0, 8.36], [10.57, 8.64, 1.22], [2.54, 5.35, 0.31], [4.7, 6.37, 8.62], [8.5, 1.93, 8.59], [4.66, 3.71, 7.31], [4.34, 3.21, 4.45], [3.19, 9.8, 5.64], [10.75, 2.93, 2.55], [5.3, 8.13, 4.16], [1.57, 7.54, 10.41], [10.83, 7.41, 5.83], [11.35, 5.0, 4.35], [6.9, 7.7, 9.9], [6.42, 2.18, 2.53], [1.42, 10.45, 1.21], [3.69, 1.09, 8.95], [6.34, 0.82, 10.19], [9.36, 11.17, 2.03], [9.02, 5.23, 5.78], [0.01, 4.99, 7.32], [10.56, 9.87, 7.75], [1.31, 2.3, 7.62], [9.61, 9.71, 4.66], [9.39, 7.29, 3.43], [0.54, 8.73, 3.59], [3.49, 1.08, 6.16], [3.9, 9.21, 8.47], [6.21, 10.18, 8.35], [6.27, 1.88, 6.06], [2.5, 2.98, 2.1], [3.15, 5.54, 3.23], [11.14, 5.87, 1.56], [6.45, 7.74, 6.65], [8.09, 9.65, 0.06], [8.3, 0.38, 4.71], [7.0, 10.04, 3.02], [10.5, 10.9, 10.91], [3.57, 0.39, 3.39], [4.39, 1.03, 0.9], [4.0, 10.21, 11.08], [1.11, 0.21, 4.87], [2.31, 4.3, 5.8], [4.15, 9.33, 2.19], [8.38, 2.19, 0.06], [6.77, 3.78, 9.85]], "Sr": [[7.01, 0.36, 1.08], [3.8, 7.69, 0.05], [0.88, 9.86, 9.91], [2.82, 7.87, 3.92], [7.21, 3.61, 7.4]]}}, "density": {"method": "The volume that VASP's r²SCAN+rVV10 gave after the learned potential's quench.", "known_error": "It was 4% from the measured density (root mean square) in 45 oxide glasses and dense films.", "g_per_cm3": 4.44}, "thermal_conductivity": {"method": "Calculated by the harmonic theory of Allen and Feldman, in r²SCAN+rVV10 without spin, by our plane-wave PAW DFT code. That relaxed the cell's atoms again at its volume, to 0.003 eV/Å, and found its force constants by perturbation theory, at 500 eV and Γ. They were interpolated to 4×4×4 wavevectors, with the long-ranged forces of the Born charges. A mode's diffusivity sums its couplings to the others by the heat flux, and we gave that sum's delta function a Gaussian's standard deviation of 1.2 meV, which is four spacings of the lower half of the modes. The modes have Bose–Einstein statistics, and the structure is frozen at every temperature. Anharmonicity, the long free paths of sound waves, any electrons' heat and a film's interfaces are left out.", "known_error": "It usually reads low, and it failed its check on films. For about 55 bulk oxide glasses at room temperature, it gave a median 0.8 of the measured value, and 0.65 to 1.1 for eight in ten. About a quarter of those were measured as diffusivities, which we multiplied by our own heat capacities. For 19 oxide and nitride films the median was 0.8 too, but that range was 0.5 to 1.6, and it predicted the changes between one laboratory's films no better than assuming none. In–Zn and In–Ga–Zn oxides read 0.45 to 0.75, and no oxide of Hf or Zr could be checked. Other temperatures are nearly unchecked, and the cold values can be much lower still, as Si₃N₄'s was at 100 K.", "cautions": ["Some of these results are doubtful; see the notes after them."], "at_300_k_w_per_m_k": 0.592, "along_x_y_and_z_at_300_k_w_per_m_k": [0.595, 0.573, 0.608], "by_temperature_w_per_m_k": {"100 K": 0.324, "150 K": 0.43, "200 K": 0.503, "250 K": 0.555, "300 K": 0.592, "400 K": 0.64, "500 K": 0.668, "600 K": 0.685}, "notes_on_the_results": {"cautions": ["In this cell, some interpolated modes away from Γ are imaginary, and are left out."]}}, "dielectric_response": {"method": "Perturbation theory in r²SCAN+rVV10 by our DFT code, on a shifted 2×2×2 mesh, with the ions' part from the harmonic modes at Γ. One soft mode can dominate that part in a cell.", "known_error": "These weren't themselves checked against measurements. In 356 oxide cells both constants were a median 2% above those of a method in VASP, whose static constant erred by about 25% against measured oxides. That one was 1.6 to 1.8 times too high for five of nine films with much La or Zr, and only 0.4 to 0.6 of the four highest measured constants, those of Nb₂O₅, SrTa₂O₆, LaLuO₃ and a bismuth borate.", "electronic_dielectric_constant": 2.97, "static_dielectric_constant": 12.5, "mean_born_charges_e": {"Al": 2.56, "Ba": 2.61, "Hf": 4.09, "O": -1.97, "Sr": 2.41}}, "run_times": ["r²SCAN+rVV10 relaxation, perturbation theory with a field and Allen–Feldman sums in our DFT code (98 atoms): 527 s on 16 vCPUs (AMD EPYC)."]}